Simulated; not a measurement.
{"formula": "NbC", "space_group": "Fm-3m", "property": "sound speeds, the Debye temperature, and rough estimates of the thermal conductivity", "method": {"name": "Christoffel's equation for sound, starting from the crystal as relaxed in BEEF-vdW", "program": "VASP 6.6.1", "run_in": "BEEF-vdW", "by_quantity": ["Debye temperature, longitudinal speed of sound, transverse speed of sound: BEEF-vdW, from the elastic constants"], "in_general": "The elastic constants, from strained cells in the ground state's own method, give the speeds and the Debye temperature. Cahill's model gives the conductivity of a glass, and Slack's formula a rough one for the crystal, with no scattering calculated and the anharmonicity guessed from Poisson's ratio. In our test on 51 measured crystals, with r²SCAN's elastic constants, Slack's was typically off by a factor of 2.6, either way. The ground state's own program gives the stresses. Our own scripts fit the elastic constants to them, and apply the published formulas."}, "structure": {"cell": {"a": 4.487}, "sites": [["Nb", "4a", 0, 0, 0], ["C", "4b", 0.5, 0.5, 0.5]], "relaxed_in": "BEEF-vdW", "starting_structure": "a measured one from the Crystallography Open Database"}, "values": {"longitudinal_sound_speed_of_a_polycrystal_in_km/s": 8.59, "shear_sound_speed_of_a_polycrystal_in_km/s": 5.13, "Debye_mean_of_the_sound_speeds_in_km/s": 5.65, "highest_sound_speed_in_any_direction_in_km/s": 9.24, "lowest_sound_speed_in_any_direction_in_km/s": 4.66, "acoustic_impedance_of_a_polycrystal_in_MRayl": 66.2, "Debye_temperature_from_the_elastic_constants_in_K": 750, "least_lattice_thermal_conductivity_at_300_K_by_Cahill's_model_in_W/(m_K)": 1.5, "lattice_thermal_conductivity_at_300_K_by_Slack's_formula_in_W/(m_K)": null}, "notes_on_the_results": {"notes": ["Sound, from the elastic constants by VASP's BEEF-vdW: in a polycrystal 8.59 km/s lengthwise and 5.13 in shear, from a bulk modulus of 298 GPa, a shear modulus of 203 GPa and a density of 7.71 g/cm³. Its acoustic impedance is 66.2 MRayl.", "The three waves' speeds in km/s are 9.24, 4.66 and 4.66 along a. Over all directions they range from 4.66 to 9.24.", "Debye temperature: 750 K, from a mean speed of 5.65 km/s, which is over the single crystal's directions and weights the slowest waves most.", "Cahill's model gives 1.50 W/(m K) at 300 K for the conductivity that its lattice would have as a glass, which is roughly the least that it could have.", "In BEEF-vdW it is a metal, whose electrons carry and scatter heat, so Slack's estimate is left out."]}, "run_times": {"this_calculation": ["The learned potential PET-OMat, finite-difference Hessian to precondition DFT's relaxation, 2 runs (2 atoms): 1 s each on 4 vCPUs (AMD EPYC).", "VASP, BEEF-vdW relaxation in a fixed cell for the elastic constants, 2 runs (2 atoms, 26×26×26 k-mesh, 1 step): 1.9 to 2.0 min each on 16 vCPUs (AMD EPYC).", "Together these used 63 vCPU-minutes."]}}